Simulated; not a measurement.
{"formula": "C12H12CrO6", "space_group": "R3c", "property": "refractive index and optical absorption", "method": {"name": "r²SCAN+rVV10 by independent particles, moved to HSE06's gap, without excitons, local fields, phonons or spin–orbit coupling", "program": "dft", "known_error": "In our tests on three crystals of molecules or rare-gas atoms the refractive index was 6 to 9% too high, partly because their relaxed cells are denser than the measured ones."}, "notes": ["The onsets rest on HSE06's gap, which is too narrow in such crystals, and leave out excitons, which lower a real edge and so take back much of that error, or reverse it. In our two tests, that gap lay 0.3 and 0.4 eV above the measured edge of absorption.", "The remaining notes are on the crystal's structure and ground state.", "In a crystal of molecules, the gap in r²SCAN+rVV10 was typically 35 to 45% narrower than by G₀W₀ in our tests."], "structure": {"cell": {"a": 12.534, "c": 13.065}, "sites": [["Cr", "6a", 0, 0, 0.0029], ["H", "18b", 0.0159, 0.389, 0.096], ["H", "18b", 0.0311, 0.3044, 0.2926], ["H", "18b", 0.1675, 0.4208, 0.3524], ["H", "18b", 0.2081, 0.4371, 0.0391], ["C", "18b", 0.006, 0.4306, 0.0259], ["C", "18b", 0.0475, 0.136, 0.0808], ["C", "18b", 0.0579, 0.1293, 0.8659], ["C", "18b", 0.1302, 0.0577, 0.369], ["O", "18b", 0.0792, 0.2255, 0.1285], ["O", "18b", 0.082, 0.5198, 0.5293]], "relaxed_in": "r²SCAN+rVV10", "starting_structure": "a measured one from the Crystallography Open Database"}, "values": {"refractive_index_at_long_wavelengths": 1.83, "electronic_permittivity": 3.36, "refractive_index_at_589_nm": 1.89, "refractive_index_at_589_nm_by_polarisation": {"across c": 1.9, "along c": 1.86}, "birefringence_at_long_wavelengths": 0.047, "birefringence_at_589_nm": 0.036, "abbe_number": 20, "onset_of_direct_absorption_at_1_per_μm_eV": 4.58, "onset_above_band_gap_eV": 0.0, "onset_of_direct_absorption_at_10_per_μm_eV": 4.58, "direct_absorption_at_589_nm_per_μm": 0, "efficiency_of_an_ideal_solar_cell_0.5_μm_thick_by_direct_absorption_percent": 0.0}, "ground_state": {"method": "r²SCAN+rVV10", "program": "dft", "energy_above_hull_meV_per_atom": 336, "magnetic_order": "none"}, "notes_on_the_results": {"notes": ["Every transition is moved up by 0.89 eV, which makes the least direct gap 4.58 eV, as in HSE06. That is also its band gap.", "The transition across r²SCAN+rVV10's least direct gap, at Γ, is weak: its Kane energy 2|p|²/m is 0.75 eV, as a mean over polarisations (0.23 across c and 1.8 along c). Several states lie at each end, and the Kane energy is summed over those at one end. The first transition at that point whose mean Kane energy is 1 eV or more lies 0.24 eV higher. But absorption is strong just above that gap, so the transition across the least direct gap doesn't describe the edge.", "Up to 12 eV, the mean ε₂, smoothed by 0.1 eV, has 8 peaks, of which the lowest in energy and the most prominent are 5.9 at 4.7 eV, 6.6 at 6.0 eV, 7.5 at 6.4 eV and 2.8 at 11.1 eV."]}, "run_times": {"this_property": ["HSE06 single point with band energies (62 atoms, 3×3×3 k-mesh, bands at 4 k-points): 2.7 min on 16 vCPUs (Intel Xeon).", "r²SCAN+rVV10 single point with independent-particle optics (62 atoms, 54 k-points, 266 bands, k·p interpolation between the k-points): 73 s on 16 vCPUs (Intel Xeon).", "r²SCAN+rVV10 single point with independent-particle optics (62 atoms, 54 k-points, 1 k-point for the optics, 103 empty bands): 52 s on 16 vCPUs (Intel Xeon).", "Together these used 77 vCPU-minutes."]}}